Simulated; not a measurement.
{"formula": "Bi3InS6", "space_group": "Cmc2_1", "property": "Seebeck coefficient against doping and temperature", "of": {"carriers": "holes"}, "method": {"name": "Boltzmann equation at a constant relaxation time, on r²SCAN's bands with spin–orbit coupling and without rVV10", "program": "The DFT code and BoltzTraP2 26.3.1", "known_error": "In our only tests with gaps over 1 eV in r²SCAN, on three oxides and TiCoSb, whose gaps reach 2.2 eV, it fell short of all 14 measured coefficients, typically by a third. Our checks add no k-points between the lines that a note describes, so a value can occasionally be off by several times what they show, above all where many bands cross near an edge, as in a supercell."}, "notes": ["Each mass is that of one parabolic band with as many holes and the same conductivity or Seebeck coefficient. Those are of the holes alone, and count the undoped crystal's own among them.", "The values without an axis are for grains of all orientations side by side.", "While one sign of carrier conducts, the coefficient depends on how the relaxation time changes with energy, and not on its length. The second set of values has scattering in proportion to the density of states, which in doped crystals missed measurements by more, nearly always falling short, and sometimes had the wrong sign.", "Doping only moves the Fermi level in the static crystal's bands, which is crude at 10²¹ per cm³. Phonon drag and polarons are left out, and whether the crystal can be so doped or so heated isn't calculated.", "The remaining notes are on the crystal's structure and ground state.", "Without spin–orbit coupling, the gap in r²SCAN+rVV10 of a compound of Pb, Bi or Po can be far wider than the real one, as it is in PbTe and Bi₂Te₃.", "With spin–orbit coupling a gap in r²SCAN+rVV10 is usually too narrow, so it needn't be nearer the real one than the gap without."], "caution": "Some of these results are doubtful; see the notes after them.", "values": {"net_doping_per_cm3": [1e+18, 1e+19, 1e+20, 1e+21], "seebeck_coefficient_microvolt_per_K": {"300 K": [717, 518, 320, 119], "600 K": [766, 568, 370, 171], "900 K": [506, 596, 402, 204]}, "seebeck_coefficient_with_scattering_by_density_of_states_microvolt_per_K": {"300 K": [700, 502, 305, 114], "600 K": [754, 556, 357, 158], "900 K": [9, 568, 389, 190]}, "seebeck_coefficient_by_axis_microvolt_per_K": {"a": {"300 K": [723, 524, 326, 122], "600 K": [767, 568, 370, 169], "900 K": [630, 594, 398, 199]}, "b": {"300 K": [697, 499, 301, 111], "600 K": [766, 568, 370, 177], "900 K": [321, 606, 417, 224]}, "c": {"300 K": [714, 516, 317, 116], "600 K": [766, 568, 369, 171], "900 K": [378, 594, 403, 206]}}, "conductivity_over_relaxation_time_1e18_per_ohm_m_s": {"300 K": [0.016, 0.16, 1.6, 15], "600 K": [0.013, 0.13, 1.3, 11], "900 K": [0.014, 0.1, 1.0, 9.5]}, "conductivity_over_relaxation_time_by_axis_1e18_per_ohm_m_s": {"a": {"300 K": [0.028, 0.28, 2.8, 26], "600 K": [0.023, 0.23, 2.2, 21], "900 K": [0.023, 0.18, 1.8, 17]}, "b": {"300 K": [0.0066, 0.066, 0.64, 5.3], "600 K": [0.0048, 0.048, 0.47, 4.3], "900 K": [0.0066, 0.041, 0.4, 3.8]}, "c": {"300 K": [0.014, 0.14, 1.3, 12], "600 K": [0.011, 0.11, 1.0, 9.5], "900 K": [0.013, 0.086, 0.85, 7.9]}}, "undoped_seebeck_coefficient_microvolt_per_K": {"600 K": -145, "900 K": -114}, "undoped_seebeck_coefficient_with_scattering_by_density_of_states_microvolt_per_K": {"600 K": -781, "900 K": -530}, "undoped_seebeck_coefficient_by_axis_microvolt_per_K": {"a": {"600 K": 311, "900 K": 164}, "b": {"600 K": -552, "900 K": -342}, "c": {"600 K": -392, "900 K": -290}}, "undoped_conductivity_over_relaxation_time_1e18_per_ohm_m_s": {"600 K": 0.00016, "900 K": 0.011}, "undoped_conductivity_over_relaxation_time_by_axis_1e18_per_ohm_m_s": {"a": {"600 K": 0.0002, "900 K": 0.014}, "b": {"600 K": 0.00011, "900 K": 0.007}, "c": {"600 K": 0.00018, "900 K": 0.013}}, "undoped_carriers_of_each_sign_per_cm3": {"600 K": 5300000000000000.0, "900 K": 4.3e+17}, "fermi_level_below_the_valence_band_top_eV": {"300 K": [-0.16, -0.1, -0.04, 0.04], "600 K": [-0.36, -0.24, -0.12, 0.01], "900 K": [-0.58, -0.41, -0.23, -0.03]}, "conductivity_mass_in_electron_masses": {"300 K": [1.8, 1.8, 1.8, 1.9], "600 K": [2.2, 2.2, 2.2, 2.5], "900 K": [2.7, 2.7, 2.8, 3.0]}, "seebeck_mass_in_electron_masses": {"300 K": [5.6, 5.6, 5.5, 4.5], "600 K": [4.1, 4.1, 4.1, 3.7], "900 K": [3.6, 3.5, 3.5, 3.3]}, "highest_power_factor_over_relaxation_time_1e10_W_per_m_K2_s": {"300 K": 25, "600 K": 34, "900 K": 40}, "doping_at_that_power_factor_per_cm3": {"300 K": 5e+20, "600 K": 8e+20, "900 K": 1e+21}, "seebeck_coefficient_at_that_power_factor_microvolt_per_K": {"300 K": 183, "600 K": 187, "900 K": 204}, "gap_of_these_bands_eV": 1.18}, "structure": {"cell": {"a": 11.064, "b": 13.673, "c": 6.662}, "sites": [["Bi", "4a", 0, 0.0997, 0], ["Bi", "8b", 0.1879, 0.3968, 0.0693], ["In", "4a", 0, 0.3024, 0.6058], ["S", "4a", 0, 0.2775, 0.2459], ["S", "4a", 0, 0.4632, 0.7747], ["S", "8b", 0.1617, 0.03, 0.2828], ["S", "8b", 0.1707, 0.2299, 0.7981]], "relaxed_in": "r²SCAN+rVV10", "starting_structure": "a calculated one from the Alexandria database"}, "ground_state": {"method": "r²SCAN+rVV10", "program": "dft", "energy_above_hull_meV_per_atom": 61, "magnetic_order": "none"}, "notes_on_the_results": {"notes": ["The undoped crystal's own electrons and holes change the coefficient by 10 μV/K or more up to 10¹⁸ per cm³ at 900 K, and the second set's often at heavier doping and lower temperature too. Those values hang on the gap, and on giving electrons and holes the same relaxation time. r²SCAN usually makes a gap too narrow. HSE06 gives these bands a gap of 1.46 eV.", "The bands have a gap of 1.18 eV, against a gap of 1.76 eV without spin–orbit coupling.", "Within 0.3 eV of their top, the valence bands have maxima at the zone-boundary point k = (0.5, 0.5, 0.5) (2 valleys, in one spin–orbit branch), at a point near k = (0.02, 0.44, 0) (2 valleys, in one spin–orbit branch, 0.01 eV lower), at the zone-boundary point k = (0.5, 0.5, 0.5) (one valley, in one spin–orbit branch, 0.01 eV lower), at the zone-boundary point k = (0.5, 0.5, 0.5) (one valley, 0.03 eV lower) and further off at other points. Here k is in the reciprocal axes of the conventional cell. Valleys with a barrier of under 15 meV between them count as one. Where the coupling parts the spins, a valley that is named for a point may lie beside it. Where two bands cross, the interpolation can make the crossing look like a valley.", "The sums count the calculated bands' states within 1.2 eV of the band edges, with BoltzTraP2's limit on the Fermi function's argument (fd._FD_XMAX) set to 60. For the second set, our script finds the mean squared velocity at each energy in bins of 0.005 meV, on up to eight randomly shifted k-meshes.", "BoltzTraP2 interpolated the bands from 3,436 k-points that symmetry leaves distinct, and misses further points near the edges by about 1 meV. The crystal's lattice planes lie up to 8.6 Å apart, so each k-point near a band edge was put on a line of 16 across the zone, at right angles to those planes. As a check, the sums were repeated with lines of half as many, with other random shifts. That changes the given tables of Seebeck coefficients and conductivities by 1% or less, with a coefficient's size taken as at least 86 μV/K and at most 500.", "The undoped values hang on the gap, and the coefficient above all on the assumption that electrons and holes have the same relaxation time. At 600 K they hold only for a perfect crystal, since a real one's defects can outnumber so few carriers. At 300 K so few carriers cross the gap that they aren't given.", "The highest power factor is sought among the dopings of 10¹⁷ to 10²¹ per cm³ that give the coefficient the carriers' own sign, and leave the Fermi level within 0.5 eV of the gap. At 900 K it is still rising at one of those limits."]}, "run_times": {"this_property": ["r²SCAN single point, 2 runs (20 atoms): 11 s (16 k-points) and 32 s (90 k-points) on 4 vCPUs (AMD EPYC).", "r²SCAN single point with band energies, 2 runs (20 atoms, 16 k-points, bands at 50 k-points): 15 to 20 s each on 16 vCPUs (AMD EPYC).", "r²SCAN+SOC single point with band energies, 3 runs (20 atoms, 16 k-points): from 71 s (bands at 24 k-points) to 3.1 min (bands at 147 k-points) on 16 vCPUs, summing to 6.9 min.", "r²SCAN+SOC single point with band energies, 15 runs (20 atoms, 16 k-points): from 3.5 min to 11 min (both of those: bands at 207 k-points) on 16 vCPUs (Intel Xeon), summing to 1.8 h.", "BoltzTraP2, band interpolation and Boltzmann transport, 2 runs (20 atoms, 36 bands): 32 s (1,600 irreducible k-points) and 2.6 min (3,436 irreducible k-points) on 4 vCPUs.", "BoltzTraP2, band interpolation and search for valleys (20 atoms, 36 bands, 336 irreducible k-points): 4 s on 4 vCPUs (AMD EPYC).", "Together these used 32 vCPU-hours."]}}